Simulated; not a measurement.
{"formula": "Nb2CrIr9", "space_group": "P4/mmm", "property": "electric field gradients and quadrupole couplings", "method": {"name": "r²SCAN", "program": "dft", "known_error": "These runs use the DFT code's usual PAW data, as the ground state did."}, "notes": ["The gradients are for atoms at rest. Vzz is the tensor's principal value of largest size. A coupling is the size of eQVzz/h, for the isotope's tabulated quadrupole moment Q (Stone, IAEA, INDC(NDS)-0833, 2021). A site's number counts its element's sites in the structure's order.", "Spin–orbit coupling is left out, which can move the gradients at and beside Ir. In our tests it moved some heavy elements' by next to nothing, and Bi's in Bi₂Se₃ by over half.", "The gradients are those of the magnetic state, whose order, uneven filling of the orbitals or slight distortion can give a site a gradient or an asymmetry that the structure's symmetry forbids. Where it makes a site's atoms differ, the largest is given. An NQR line leaves out the hyperfine field of that order, which would split it.", "The remaining notes are on the crystal's structure and ground state.", "r²SCAN puts the magnetic metals Cr, Fe and Co too low in energy beside many of their compounds, so one that has been made can seem unstable, most of all where that element is among its competing phases.", "r²SCAN can give a metal moments that are too large, or that the real one lacks, and can choose the wrong order."], "caution": "Some of these results are doubtful; see the notes after them.", "values": {"sites": {"Nb": {"Vzz_1e21_V_per_m2": -0.58, "asymmetry": 0.0, "isotope": "93Nb", "quadrupole_coupling_size_MHz": 4.51, "highest_NQR_line_MHz": 0.751}, "Cr": {"Vzz_1e21_V_per_m2": 1.0, "asymmetry": 0.0, "isotope": "53Cr", "quadrupole_coupling_size_MHz": 3.62, "highest_NQR_line_MHz": 1.81}, "Ir1": {"Vzz_1e21_V_per_m2": -2.66, "asymmetry": 0.0, "Vzz_axis": "along c", "isotope": "191Ir", "quadrupole_coupling_size_MHz": 52.4, "highest_NQR_line_MHz": 26.2}, "Ir2": {"Vzz_1e21_V_per_m2": -1.55, "asymmetry": 0.74, "Vzz_axis": "at right angles to c", "isotope": "191Ir", "quadrupole_coupling_size_MHz": 30.7, "highest_NQR_line_MHz": 16.7}, "Ir3": {"Vzz_1e21_V_per_m2": -2.97, "asymmetry": 0.0, "Vzz_axis": "along c", "isotope": "191Ir", "quadrupole_coupling_size_MHz": 58.6, "highest_NQR_line_MHz": 29.3}, "Ir4": {"Vzz_1e21_V_per_m2": -2.15, "asymmetry": 0.55, "Vzz_axis": "at right angles to c", "isotope": "191Ir", "quadrupole_coupling_size_MHz": 42.5, "highest_NQR_line_MHz": 22.3}}}, "structure": {"cell": {"a": 3.873, "c": 11.603}, "sites": [["Nb", "2g", 0, 0, 0.3299], ["Cr", "1a", 0, 0, 0], ["Ir", "1c", 0.5, 0.5, 0], ["Ir", "2e", 0, 0.5, 0.5], ["Ir", "2h", 0.5, 0.5, 0.332], ["Ir", "4i", 0, 0.5, 0.1628]], "relaxed_in": "r²SCAN", "starting_structure": "a calculated one from the Alexandria database"}, "ground_state": {"method": "r²SCAN", "program": "dft", "energy_above_hull_meV_per_atom": 28, "magnetic_order": "ferromagnetic", "kind_of_order_is_decided_in_this_method": false}, "notes_on_the_results": {"notes": ["At Ir2, a coarser mesh of k-points changes the gradient by 7%.", "By Löwdin's projections in the DFT code, Ir1's d orbitals hold 7.88 electrons, and dxy + dx²−y² − (dxz + dyz)/2 − dz² is +0.05, with z along the axis of Vzz; Ir3's d orbitals hold 7.89 electrons, and dxy + dx²−y² − (dxz + dyz)/2 − dz² is +0.04, with z along the axis of Vzz; Ir4's d orbitals hold 7.88 electrons, and dxy + dx²−y² − (dxz + dyz)/2 − dz² is +0.05, with z along the axis of Vzz. These counts move charge from anions to cations, so they compare only between sites with like neighbours, and to about 0.03 electron. A positive imbalance makes Vzz more positive, but uneven p orbitals, which aren't counted, often outweigh it.", "The gradient at Ir1, Ir2, Ir3 and Ir4 is less sure than the known error says.", "At Nb and Cr, a coarser mesh of k-points may change the gradient by up to a quarter, or by 0.04 × 10²¹ V/m² where it is small.", "The remaining notes are on the crystal's structure and ground state.", "The magnetic order is undecided, since the lowest states are too close to rank with confidence."]}, "run_times": {"this_property": ["r²SCAN single point with electric field gradients (12 atoms, 1,152 k-points, spin-polarised): 79 s on 16 vCPUs (Intel Xeon).", "r²SCAN single point with electric field gradients on a coarser k-mesh as a check (12 atoms, 486 k-points, spin-polarised): 85 s on 4 vCPUs (Intel Xeon).", "r²SCAN single point (12 atoms, 648 k-points, spin-polarised): 63 s on 16 vCPUs (Intel Xeon).", "Together these used 44 vCPU-minutes."]}}